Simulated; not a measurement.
{"property": "local vibrational modes of a defect", "host": "bulk 2H-WSe₂", "formula": "WSe2", "defect": "O on a site of Se paired with a vacancy of W", "symbol": "O_Se–v_W", "charge": "-3", "space_group_of_the_host": "P6_3/mmc", "series": ["Local modes of O on a site of Se paired with another defect, in bulk 2H-WSe₂", "Local modes of O_Se–v_W in bulk 2H-WSe₂, by charge", "Local modes of O_Se–v_W(-3) across hosts"], "method": "Every value is calculated by DFT, and not measured, in the plane-wave PAW program VASP 6.6.1, and is in the meta-GGA r²SCAN unless it's under another method's name. The cell has 72 sites, on the measured lattice (Schutte et al., Journal of Solid State Chemistry, 1987, doi:10.1016/0022-4596(87)90057-0), with one mean-value k-point, a cutoff of 500 eV and the PAW files O_GW_new, Se_GW and W_sv_GW. Its charge has a uniform background, and its forces no correction for that. Each run began with a rough one in PBEsol, from neutral atoms, whose mismatch in charge can set off a BRMIX warning there. The form and spin that it starts from were the lowest at this charge in HSE06, in a search of many sites, shapes and spins in our DFT code, on an earlier build, in which this charge is stable for some Fermi levels. That leaves out states whose carrier spreads into the host's bands. Such a search misses a lower form in about 4% of cases. r²SCAN relaxed that start, and moved the light atom (O#1) by ±0.02 Å along three axes. The other force constants began as the perfect supercell's in r²SCAN, with guessed springs for new bonds. Those that a local mode needs were then calculated, by further moves along it, until at least 95% of it lay along calculated moves. That analysis is by our own code. To compare methods, the screened hybrid HSE06 and the GGAs PBEsol and RPBE were each set to relax the defect in that cell, and to move it there along the highest of those modes, up to three (only the highest of a degenerate set), allowing for a small change in their shape. All keep that one lattice. Each method's own would change its values. There is no dispersion term, spin–orbit coupling, temperature or zero-point expansion of the lattice.", "lab_check": "For modes of heavier atoms, r²SCAN passed a check against 45 measured lines in semiconductors, with none in an oxide. It found no mode for one. Its harmonic values of the rest were 2.0% off on average and 9% at worst, and its changes between defects in one host were 8% off, with the right sign in 269 of the 270 that were over 3%. HSE06 was about 2% off, and PBEsol and RPBE 3 to 4% too low. Over both H and heavier atoms, 45 isotope shifts were 4.6% off. Most of the measured lines were read in abstracts, reviews and tables, and no mode in a gap of the host's bands was among them.", "known_error": "In 95 defects in oxides, nitrides and other crystals with wide gaps, a cell of about twice this size changed local modes by 0.5% on average and 2.6% at most, but for one that relaxed otherwise. A 2×2×2 k-mesh changed those of about 120 defects by 0.2% on average and 3% at most. Harder PAW files at 950 eV changed 115 defects' modes by 0.5% on average and 7% at most. Moving every atom changed three defects' by at most 0.2%. A mode near a band's edge can count as local in one cell and not in another, and one can be missed if it's weakly localised, above all in a gap, or if it lies mostly on a displaced neighbour. Under 1,000 cm⁻¹ HSE06's values, which come from its forces, are now and then rough. ", "definitions": "A local mode here lies outside the perfect crystal's phonon bands (over 1% above their top, or in a gap and 2.5% clear of them), and has at least 30% of its kinetic energy on the light atoms and their neighbours. The defect's other atoms may have modes of their own, which are given apart, and only where they were calculated and lie over 2% above the bands. The point group is that of the atoms within about 3 Å of the defect, to 0.05 Å. Modes that it makes degenerate are given as one, at their mean, since the cell's shape and its k-points can split them, and can lower the point group too. Wavenumbers are harmonic unless they're called anharmonic, and are for each element's commonest isotope. Whether a mode shows in infrared absorption or Raman scattering isn't calculated. A light atom's force constants and own wavenumbers are with every other atom held, along its three principal axes, and aren't lines of a spectrum. Its quartiles are those of the wavenumbers among which its kinetic energy along that axis is shared once all atoms move. Inside the host's bands these are rough, since they rest mostly on the perfect crystal's force constants, and are no sharp lines. A small v is a vacancy.", "notes": ["In the search this charge was stable over less than 0.15 eV of Fermi levels in HSE06 and not stable in r²SCAN, so it may not occur in equilibrium."], "structure_in_r²SCAN": {"shape": "One O lies 0.74 Å from a 3-fold site of Se, with 2 W at 1.95 Å. A 6-fold site of W is empty, 2.38 Å from the O.", "point_group": "Cs", "atoms_Å": {"O#1": "0.000 0.000 0.000", "W#2": "-1.473 -0.746 -1.031", "W#3": "1.501 -0.719 -1.023", "Se#4": "-3.189 0.321 -2.583", "Se#5": "3.210 0.312 -2.592"}, "largest_force_left_eV/Å": 0.005}, "electrons_in_r²SCAN": {"net_spin_μB": 1, "moments_in_the_atoms'_spheres_μB": {"W#2": 0.29, "W#3": 0.29}, "least_gap_within_one_spin_at_the_k_point_eV": 0.45, "energies_of_other_net_spins_above_it_unrelaxed_eV": {"3 μB": 0.33}}, "top_of_the_host's_phonon_bands_in_r²SCAN": "313 cm⁻¹, from the force constants of a perfect cell of 120 sites. Those lack the long-range field of the longest longitudinal optical waves, which may lie higher, or in a gap. Without that field a gap among the optical bands can also close, and a mode in it then isn't listed.", "local_modes": [{"r²SCAN_wavenumber_cm⁻¹": 605, "degeneracy": 1, "lies": "93% above the host's phonon bands", "shares_of_its_kinetic_energy": {"O#1": 0.93, "W#2": 0.03, "W#3": 0.03}, "moves_for_a_longest_of_1": {"O#1": "0.01 0.60 0.80", "W#2": "-0.03 -0.03 -0.03", "W#3": "0.03 -0.03 -0.03"}, "changes_of_bonds_with_those_moves": {"O#1–W#2": 0.72, "O#1–W#3": 0.68}, "direction_of_O#1's_move": "37° from the c axis", "isotopes_in_r²SCAN": [{"change": "¹⁸O in place of ¹⁶O at O#1", "wavenumber_cm⁻¹": 573, "shift_cm⁻¹": -32.2}], "by_method_cm⁻¹": {"r²SCAN": 605, "HSE06": 619, "PBEsol": 595, "RPBE": 580}, "methods'_range_as_%_of_their_mean": 6.5}, {"r²SCAN_wavenumber_cm⁻¹": 466, "degeneracy": 1, "lies": "49% above the host's phonon bands", "motion": "O#1 moves to and fro between W#2 and W#3, lengthening one distance as it shortens the other: an asymmetric stretch.", "shares_of_its_kinetic_energy": {"O#1": 0.96}, "moves_for_a_longest_of_1": {"O#1": "-1.00 -0.01 0.02"}, "changes_of_bonds_with_those_moves": {"O#1–W#2": -0.78, "O#1–W#3": 0.81}, "direction_of_O#1's_move": "89° from the c axis", "isotopes_in_r²SCAN": [{"change": "¹⁸O in place of ¹⁶O at O#1", "wavenumber_cm⁻¹": 441, "shift_cm⁻¹": -25.7}], "by_method_cm⁻¹": {"r²SCAN": 466, "HSE06": 453, "PBEsol": 478, "RPBE": 455}, "methods'_range_as_%_of_their_mean": 5.5}, {"r²SCAN_wavenumber_cm⁻¹": 328, "degeneracy": 1, "lies": "5% above the host's phonon bands, but so near them that the longest longitudinal optical waves, which the cell lacks, may reach it", "shares_of_its_kinetic_energy": {"O#1": 0.85, "W#3": 0.03, "W#2": 0.03}, "moves_for_a_longest_of_1": {"O#1": "0.02 -0.80 0.59", "W#2": "-0.01 0.05 -0.02", "W#3": "0.01 0.05 -0.02"}, "direction_of_O#1's_move": "54° from the c axis", "isotopes_in_r²SCAN": [{"change": "¹⁸O in place of ¹⁶O at O#1", "no_value": "It then mixes with other modes, or no longer counts as local."}], "by_method_cm⁻¹": {"r²SCAN": 328, "HSE06": 331, "PBEsol": 314, "RPBE": 309}, "methods'_range_as_%_of_their_mean": 6.8}, {"r²SCAN_wavenumber_cm⁻¹": 155, "degeneracy": 1, "lies": "in the gap between the host's phonon bands, from 147 to 175 cm⁻¹", "motion": "It's mostly a motion of other atoms, with under a tenth of its kinetic energy on O#1.", "shares_of_its_kinetic_energy": {"W#3": 0.24, "W#2": 0.22, "Se#4": 0.1, "Se#5": 0.08}, "moves_for_a_longest_of_1": {"O#1": "0.06 -0.89 -0.30", "W#2": "-0.95 -0.01 -0.09", "W#3": "0.98 -0.10 -0.11", "Se#4": "-0.80 0.34 -0.49", "Se#5": "0.64 0.35 -0.45"}, "changes_of_bonds_with_those_moves": {"O#1–W#2": 0.31, "O#1–W#3": 0.31}}], "light_atoms_in_r²SCAN": [{"atom": "O#1", "neighbours_Å": {"W#2": 1.947, "W#3": 1.953}, "angle_between_them_°": 99, "principal_axes": [{"axis": "0.01 0.60 0.80", "force_constant_eV/Å²": 20.2, "own_wavenumber_cm⁻¹": 586, "quartiles_cm⁻¹": [610, 610, 610]}, {"axis": "1.00 0.01 -0.02", "force_constant_eV/Å²": 12.4, "own_wavenumber_cm⁻¹": 458, "quartiles_cm⁻¹": [470, 470, 470]}, {"axis": "-0.02 0.80 -0.60", "force_constant_eV/Å²": 5.7, "own_wavenumber_cm⁻¹": 311, "quartiles_cm⁻¹": [330, 330, 330]}]}], "bonds_by_method_Å": {"mean from O#1 to W#2 and W#3": {"r²SCAN": 1.95, "HSE06": 1.939, "PBEsol": 1.949, "RPBE": 1.969}}, "host_crystal": {"primitive_cell_Å": ["3.2820 0.0000 0.0000", "-1.6410 2.8423 0.0000", "0.0000 0.0000 12.9600"], "supercell_matrices": {"72 sites": [[-2, 2, 0], [-4, -2, 0], [1, 0, 1]]}}, "run_times": ["r²SCAN relaxation, force constants and local modes, in VASP, in the small cell (71 atoms): 4,671 s on 32 vCPUs (AMD EPYC).", "HSE06 relaxation and displacements, in VASP, in the small cell (71 atoms): 17,171 s on 32 vCPUs (AMD EPYC).", "PBEsol relaxation and displacements, in VASP, in the small cell (71 atoms): 832 s on 32 vCPUs (Intel Xeon).", "RPBE relaxation and displacements, in VASP, in the small cell (71 atoms): 1,159 s on 32 vCPUs (AMD EPYC).", "r²SCAN single point at another spin, in VASP, in the small cell (71 atoms): 191 s on 32 vCPUs (Intel Xeon)."]}